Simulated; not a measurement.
{"formula": "VSbO2", "space_group": "C2/m", "property": "optical response and colour of a metal", "method": {"name": "r²SCAN+U (U = 1 eV on V)", "program": "dft", "known_error": "In our tests on 21 metals, its reflectance near 633 nm missed the measured one by 4 percentage points in the median, but by 19 to 28 in copper, TiN and AuAl₂, and in an earlier test by 38 in VN."}, "notes": ["The spectrum is that of independent particles, without local fields or spin–orbit coupling. The free electrons' damping isn't calculated, but taken as 0.1 eV. The transitions between bands are smeared by 0.1 eV, and their lifetimes, which would smooth peaks and dips, are left out.", "These are the figures of the magnetic order that is given, and can change much with that order. The plasma energy and colour can be far off if the moments are false.", "The lowest plasmon is taken as the first energy at which ε₁ rises through zero with an ε₂ under 2, or under 5 if that zero is sharp. The strongest peak of energy loss can lie far higher. Over 8 eV ε₁ often grazes zero, so the plasmon can be many eV wide, and another zero could have counted. Its energy hasn't been tested against measurement.", "The remaining notes are on the crystal's structure and ground state.", "r²SCAN+U can choose the wrong magnetic order, or give one to a crystal that really has none.", "With a U, an order of the d orbitals can distort a crystal far more than it really does."], "caution": "The crystal's structure or ground state is in some doubt; see the notes after the results.", "values": {"unscreened_plasma_energy_of_free_electrons_eV": 6.33, "least_unscreened_plasma_energy_over_polarisations_eV": 1.36, "polarisation_of_plasmon_and_onset": "in the direction in which the crystal conducts best", "lowest_plasmon_eV": 10.8, "interband_onset_eV": null, "reflectance_percent": {"450 nm": 60, "550 nm": 64, "633 nm": 64, "650 nm": 64}, "permittivity_at_633_nm": {"ε1": -9.4, "ε2": 4.9}, "interband_ε2": {"0.5 eV": 24, "0.75 eV": 23, "1 eV": 17, "1.25 eV": 11, "1.5 eV": 7.5, "2 eV": 4.1, "3 eV": 2.2, "5 eV": 4.4}, "plasmonic_quality_−ε1/ε2_at_633_nm": 1.9, "colour_CIELAB": {"L*": 84, "a*": -1, "b*": 4, "C*": 4}, "sunlight_absorbed_by_an_opaque_piece_percent": 36, "daylight_through_a_10_nm_film_percent": 46, "width_of_hyperbolic_range_eV": 2.85, "absorption_of_a_small_sphere_in_water_um2_per_um3": {"400 to 700 nm": 25, "700 to 1350 nm": 2.4}, "mean_interband_ε2_from_800_to_2500_nm": 17}, "structure": {"cell": {"a": 5.568, "b": 3.063, "c": 6.753, "beta": 106.02}, "sites": [["V", "2a", 0, 0, 0], ["Sb", "2d", 0, 0.5, 0.5], ["O", "4i", 0.3868, 0, 0.1541]], "relaxed_in": "r²SCAN+U (U = 1 eV on V)", "starting_structure": "a calculated one from the Alexandria database"}, "ground_state": {"method": "r²SCAN+U", "program": "dft", "energy_above_hull_meV_per_atom": 183, "magnetic_order": "ferromagnetic", "kind_of_order_is_decided_in_this_method": false}, "notes_on_the_results": {"notes": ["A reflectance is a flat surface's at normal incidence, and the colour is that of its mirror reflection in daylight. They and ε are means over polarisations. The film is free-standing, and the sunlight is AM1.5G. The sphere is far smaller than the wavelength, and a value for a range is a mean over photon energy.", "The crystal is so anisotropic that the film is calculated from the whole tensor of ε, and not from its mean. The film's value is the daylight that passes through flat grains which are much wider than the wavelength, averaged over all their orientations, for unpolarised light that falls face on. A single crystal 10 nm thick would pass 29 to 59%, depending on its orientation. A film whose grains are far smaller than its thickness would pass 47%, by Bruggeman's effective medium. We haven't tested either model of the grains against a measured film, and grains of a size between them can give a value outside both.", "The free electrons' plasma energy is 6.33 eV (7.8 along b, 7.6 along a and 1.4 perpendicular to the ab plane). The plasmon is given for light polarised in the direction in which the crystal conducts best. That polarisation's ε₁ first rises through zero at 4.23 eV, but with an ε₂ of 3.4 that is too damped to count as a plasmon. With such a loss a zero counts only if its width is under a fifth of its energy, and this one's width is more than that energy. The lowest zero that is sharp, or has little loss, is the plasmon at 10.80 eV.", "Up to 8 eV, the mean ε₂ of the transitions between bands has local peaks of 29 at 0.6 eV and 6.0 at 6.6 eV. For light polarised in the direction in which the crystal conducts best, the ε₂ of the transitions between bands is already over 1 at 0.3 eV, the lowest energy that is looked at, so no onset is given. A clear window, in which it stays under 1 just above the plasmon, is looked for only where the plasmon lies under 5 eV.", "At 633 nm, by axis, ε is −18 + 6.4i along b, −17 + 6.5i along a and 7.0 + 1.8i perpendicular to the ab plane. Depending on the polarisation, the reflectance runs from 21 to 86%, a contrast of 65 points.", "Between 0.5 and 5 eV, a small sphere of it in water absorbs with its most prominent peak at 3.22 eV, where its cross-section for each volume is 110 μm² per μm³ and ε is −3.2 + 1.9i for the polarisation that absorbs most. The sphere's plasmon needs ε₁ near −3.5 and a small ε₂.", "From 0.59 eV to 3.44 eV the crystal is hyperbolic: ε₁ is negative for one polarisation and positive for another, and in both larger in size than ε₂. The loss matters least at 2.28 eV, where ε is −12 + 4.0i along b and 7.7 + 2.0i perpendicular to the ab plane. Its lower end is set by the positive ε₁, and just beyond it ε is 3.9 + 4.0i perpendicular to the ab plane. Its upper end is set by the negative ε₁, and just beyond it ε is −1.9 + 1.9i along a.", "The remaining notes are on the crystal's structure and ground state.", "The crystal's relaxation began in space group R-3m with 4 atoms in the primitive cell, and didn't keep that symmetry.", "The magnetic order is undecided, since the lowest states are too close to rank with confidence.", "The crystal comes out as a metal with its U, which suits insulators: a U favours moments, and an order of charges or orbitals that would open a gap can be missed."]}, "run_times": {"this_property": ["r²SCAN+U single point with independent-particle optics (4 atoms, 3,840 k-points, 960-point k-mesh for the optics, 45 bands, k·p interpolation between the k-points, spin-polarised): 58 s on 16 vCPUs (AMD EPYC)."]}}